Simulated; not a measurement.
{"formula": "MgZnV2O6", "space_group": "Cm", "property": "relaxed structure and formation energy", "method": {"name": "r²SCAN+U (U = 1 eV on V)", "program": "dft", "known_error": "On oxides and halides with a U in our tests, it missed measured formation enthalpies by 0.03 eV per atom and volumes by 1% on average. Its competing phases and elements may have used one too. Put on one zero, their energies agreed within 0.13 meV per atom in nine of ten, but about one magnetic run in fifty ended in another state."}, "notes": ["The hull is built from a list of measured and predicted phases of these elements, in the same method. Most of those were relaxed by a learned potential and then loosely by DFT, which in a few left the potential's cell as it was.", "The energies of the metals with a U, and of O₂, F₂ and Cl₂, each have a shift that is fitted to measured formation enthalpies.", "A label such as V1 counts that element's sites, in the structure's order.", "The formation energy is relative to hcp Mg, hcp Zn, V's fitted energy and O₂'s fitted energy.", "In our tests on six oxides and oxyhalides of Ti or V with one d electron, the gap in r²SCAN with a U was 0.1 to 0.7 eV too narrow in three, but about 0.8 too wide in the three whose measured gaps are only 0.1 to 0.2 eV.", "r²SCAN+U can choose the wrong magnetic order, or give one to a crystal that really has none.", "A U can give moments to a compound with one d electron that really has none, as it does the metal SrVO₃, and VO₂, whose ions really pair."], "caution": "Some of these results are doubtful; see the notes after them.", "values": {"formation_energy_eV_per_atom": -2.414, "energy_above_hull_meV_per_atom": 59, "band_gap_eV": 1.54, "gap_is_direct": false, "least_direct_gap_eV": 1.58, "density_g_per_cm3": 3.64, "volume_Å3_per_atom": 13.11, "magnetic_order": "ferromagnetic", "kind_of_order_is_decided_in_this_method": false, "net_moment_μB_per_formula_unit": 2.0, "dimensions_of_bonding": 3, "is_polar": true, "nearest_neighbours_Å": {"V–O": 1.64, "Zn–O": 1.96, "Mg–O": 1.99}, "neighbours": {"Mg": "6 O at 1.99 to 2.44 Å", "Zn": "5 O (4 at 1.96 to 2.06 and 1 at 2.41 Å) [distorted ZnO₅ trigonal bipyramid]", "V1": "5 O (1 at 1.64 and 4 at 1.89 to 1.99 Å) [VO₅ square pyramid]", "V2": "5 O at 1.70 to 1.96 Å", "O1": "1 V at 1.70 Å, 1 Zn at 1.96 Å and 1 Mg at 2.17 Å", "O2": "1 V at 1.64 Å and 1 Mg at 1.99 Å", "O3": "3 V (1 at 1.92 and 2 at 1.94 Å) and 1 Zn at 2.41 Å", "O4": "1 V at 1.89 Å, 2 Mg at 2.01 Å and 1 Zn at 2.06 Å", "O5": "1 V at 1.83 Å, 2 Zn at 1.97 Å and 1 Mg at 2.44 Å", "O6": "3 V (1 at 1.96 and 2 at 1.99 Å) and 1 Mg at 2.26 Å"}, "shortest_distances_of_other_pairs_Å": {"Mg–V": 2.98, "V–V": 2.99, "Zn–V": 3.06, "Mg–Zn": 3.16, "Mg–Mg": 3.75, "Zn–Zn": 3.75}, "lowest_mixture_of_other_formulas": [{"formula": "Mg3V2O8", "space_group": "Cmce", "share_of_atoms": 0.433, "formation_energy_eV_per_atom": -2.774, "structure_is_from": "the Materials Project"}, {"formula": "ZnV2O4", "space_group": "I4_1/a", "share_of_atoms": 0.35, "formation_energy_eV_per_atom": -2.34, "structure_is_from": "the Materials Project"}, {"formula": "Zn3V2O8", "space_group": "Cmce", "share_of_atoms": 0.217, "formation_energy_eV_per_atom": -2.085, "structure_is_from": "the Materials Project"}], "energy_above_that_mixture_meV_per_atom": 59}, "structure": {"cell": {"a": 10.297, "b": 3.754, "c": 6.924, "beta": 101.51}, "sites": [["Mg", "2a", 0, 0, 0], ["Zn", "2a", 0.2764, 0, 0.7644], ["V", "2a", 0.347, 0, 0.2257], ["V", "2a", 0.9417, 0, 0.5611], ["O", "2a", 0.0836, 0, 0.7353], ["O", "2a", 0.1847, 0, 0.1549], ["O", "2a", 0.4026, 0, 0.5068], ["O", "2a", 0.4297, 0, 0.0056], ["O", "2a", 0.8165, 0, 0.7155], ["O", "2a", 0.9097, 0, 0.2721]], "relaxed_in": "r²SCAN+U (U = 1 eV on V)", "before_relaxation": {"source": "a calculated one from the Materials Project", "space_group": "Cm", "cell": {"a": 10.401, "b": 3.832, "c": 6.84, "beta": 96.95}, "sites": [["Mg", "2a", 0, 0, 0], ["Zn", "2a", 0.2694, 0, 0.794], ["V", "2a", 0.3422, 0, 0.2284], ["V", "2a", 0.9311, 0, 0.5659], ["O", "2a", 0.0769, 0, 0.7165], ["O", "2a", 0.1842, 0, 0.1283], ["O", "2a", 0.3872, 0, 0.5146], ["O", "2a", 0.4423, 0, 0.0168], ["O", "2a", 0.815, 0, 0.7546], ["O", "2a", 0.8983, 0, 0.2751]]}}, "notes_on_the_results": {"notes": ["DFT reaches this structure both by itself and after a learned potential has taken the relaxation's first steps. No distortion of lower symmetry was looked for, except any that an order of spins or orbitals brings, so the crystal may be unstable against one.", "Through its 6 O, Mg shares edges with 2 Zn and 3 V, and corners with 2 Mg (Mg–O–Mg 137°), 1 Zn and 2 V. Through its 5 O, Zn shares edges with 2 Mg and 2 V, and corners with 1 Mg, 2 Zn (Zn–O–Zn 145°) and 3 V. Through its 5 O, V1 shares edges with 2 Mg and 2 V, and corners with 1 Mg, 2 Zn and 2 V (V–O–V 141°). Through its 5 O, V2 shares edges with 1 Mg, 2 Zn and 2 V, and corners with 1 Mg, 1 Zn and 2 V (V–O–V 151°).", "Learned potentials relaxed some other structures of this formula and put them higher, and DFT didn't calculate them, so one may still be lower.", "The magnetic order is undecided, since the lowest states are too close to rank with confidence.", "Occupations of the d shells' natural orbitals, out of 1 for each spin, with U = 1 eV on V: V1, majority 0.98, 0.34, 0.31, 0.27, 0.26 and minority 0.29, 0.26, 0.25, 0.22, 0.09; V2, majority 0.98, 0.34, 0.30, 0.27, 0.25 and minority 0.29, 0.27, 0.24, 0.20, 0.10.", "The electrons with a U may settle in several states, and this is the lowest that a search found in this cell.", "The band gap is indirect, from a point near k = (0.04, 0.49, −0.5) to a point near k = (0.94, 0.33, −0.5). At their nearest, the two edges' k-points lie 0.29 Å⁻¹ apart. Both edges of the gap belong to the majority spin. The least direct gap within one spin lies at a point near k = (0.04, 0.49, −0.5). Here k is in the reciprocal axes of the conventional cell."]}, "run_times": {"relaxation_and_ground_state": ["The learned potential PET-OMat, first guess at the structure, which DFT may not use (10 atoms): 12 s on 4 vCPUs (AMD EPYC).", "r²SCAN+U single point, 19 runs: from 9 s (10 atoms, 72 k-points, light settings) to 21 s (20 atoms, 40 k-points, spin-polarised, light settings) on 4 vCPUs (AMD EPYC), summing to 4.7 min.", "r²SCAN+U single point, 7 runs (spin-polarised): from 8 s (20 atoms, 36 k-points, light settings) to 27 s (20 atoms, 150 k-points) on 16 vCPUs (AMD EPYC), summing to 1.7 min.", "r²SCAN+U search for the lowest filling of the orbitals, 3 runs (10 atoms, spin-polarised, light settings): from 9 s to 14 s (both of those: 30 k-points) on 4 vCPUs (AMD EPYC), summing to 35 s.", "r²SCAN+U relaxation, 3 runs (spin-polarised): from 15 s (10 atoms, 72 k-points, 8 steps) to 31 s (20 atoms, 45 k-points, 5 steps) on 16 vCPUs (AMD EPYC), summing to 66 s.", "r²SCAN+U single point with band energies, 2 runs (10 atoms, 300 k-points, spin-polarised): 12 s (bands at 31 k-points) and 21 s (bands at 144 k-points) on 16 vCPUs (AMD EPYC).", "Together these used 76 vCPU-minutes."]}}